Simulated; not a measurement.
{"what": "the Al 2p and O 1s XPS lines at a defect", "defect": "a vacancy of O", "place": "3.5 Å into the amorphous Al₂O₃ from interface 1, the upper (001) face of Ge under Al₂O₃", "stack": "Al₂O₃ on Ge(001)", "model": "The clean cell has 242 atoms and is 11.4 × 11.4 Å in the plane. It repeats 17 Å of Ge and 13 Å of amorphous Al₂O₃, with no vacuum. The cell is a periodic stack of 17 Å of Ge(001), at its own r²SCAN lattice in the plane, and 13 Å of amorphous Al₂O₃, of about 3.1 g/cm³. The channel's two faces have 25 Ge–O and 4 Ge–H bonds, and 2 Ge–Ge between their own atoms. The film has just enough oxygen to close every shell. The learned potentials NEP89 and PET-MAD melted the film and cooled it over about 140 ps, with restraints that kept the faces' chosen bonds, the layers and a small dipole, and kept it from crystallising. It was chosen from several such quenches for a clean gap and a weak field in the channel, in r²SCAN. r²SCAN made and undid 12 defects in it, to let it settle, and relaxed its atoms and its period. A real interface has many local structures, and this is only one model. ", "method": "XPS binding energies by ΔSCF in VASP 6.6.1, with plane waves to 420 eV and PAW potentials, in the screened hybrid HSE06, the meta-GGA r²SCAN and the GGA PBEsol, each self-consistent. A binding energy is the total energy with one core electron taken from one atom, less the ground state's, with the atoms held. The valence electrons relax about the hole. The hole is spherical and has no spin, and the other core electrons are frozen, so there are no multiplets, spin–orbit splittings, satellites or widths. The structures were relaxed beforehand in our DFT code's HSE06. The runs have the one k-point (¼, ¼, ¼). The electron leaves the cell, and the hole's periodic images are removed by this study's own solution of Komsa and Pasquarello's model, with the layers' calculated optical permittivities. That leaves a lone hole at its nearest interface, with the thick layer on each side going on for ever, and with any layer of under 8.5 Å between them as it is. No layer has free carriers. The defect has the lowest form that a search found near its site, from starts that were built by rule or proposed by learned potentials. It's named as it was built, and its bonds show what it became. Only a few of the added and near atoms have a hole. Most near ones were picked for a bond to an added atom or for the largest change of their potential in our DFT code, so they aren't typical. Each charge has the spin that a search for lower electronic states found in our DFT code, and keeps it with the hole. Of the charges that stayed at the defect, those given are up to three that HSE06 has lowest as the Fermi level crosses the gap of Ge, with the one at its top, and the neutral one of a bare O vacancy. None under −4 was tried, and those over +4 only for some impurities and added protons. The defect's own images are removed by that model too, with static permittivities, and its cell is lined up with the clean stack at the far atoms. The PAW files are Al_GW, Ge_d_GW, H and O. VASP's warning from BRMIX comes once, as a charged cell's run starts from neutral atoms' densities, and is harmless there. Where mixing didn't settle, a run went on by direct minimisation, and any error from FEXCP is that first try's.", "known_errors": "Against measurements, this study's HSE06 values (r²SCAN's at metals) were off on average by 0.32 eV (28.4%) in 55 shifts of atoms at interfaces or defects (with the right sign in 50 of the 51 of 0.3 eV or more), 0.33 eV (12.1%) in 16 shifts between layers (with the right sign in 16 of the 16 of 0.3 eV or more) and 0.42 eV (42% of a typical shift of 1 eV) in 38 lines counted from another element's or from a metal's Fermi level. Our marks are 25% with nine right signs in ten for each of the first two groups, and 0.5 eV for the third. By those, the first misses. Without GeO₂'s values, whose miss led us to change Ge's PAW file, the first group was 0.29 eV (26.6%) off, and the first misses. 49 more measured values have no calculated one. A measured peak's assignment to a bonding is itself often inferred, and some were measured on another shell, as Ga's and Ge's 3d. Of the shifts in the first two groups, O's 12 were 0.50 eV (32.1%) off. As a test of the frozen core, HSE06's shifts between gas molecules were set against all-electron ΔSCF in PySCF: Al 2p was, on average over 2 shifts, 0.15 eV (12%) off; O 1s was, on average over 15 shifts, 0.02 eV (1%) off. In r²SCAN, a cell of twice the area moved six shifts in three clean stacks by up to 0.04 eV (4% of a shift of 1 eV), and a 4 × 4 mesh of k-points by up to 0.01. A shift between two layers includes this model's interface dipole. Its error can only be judged from the band offsets, which have the functional's own error too. In our DFT code's HSE06 its barrier for holes from Ge into amorphous Al₂O₃, as a mean over its interfaces, is 0.90 eV (28%) under one laboratory's measurement. Over this study's defects the size checks average 0.02, 0.03 and 0.07 eV at charges 0, ±1 and ±2 (about 9, 3 and 6% of the initial-state changes), though far-reaching forms have none. At ±3 and ±4, where few have one, the correction for the defect's images averages 0.4 eV (25%). No higher charge has one, so those are the least sure. ", "notes": ["With the defect in charge +2, 8 bonds beyond the defect's own atoms have formed or broken, so the changes include a rearrangement of the stack.", "No value is given where a run didn't converge or gave no result. That is so in HSE06 for Al241 in charge +2.", "No value is given where the hole pulls an empty level under the filled ones, and draws electrons into it, which sudden photoemission need not do. That is so in r²SCAN and PBEsol for Al241 in charge +2."], "conventions": "A shift is positive where the binding energy is higher, and counts from a layer's mean line in the clean stack: Al 2p and O 1s from that of the amorphous Al₂O₃. A mean line is that of the layer's regular inner atoms, with their mean initial state and the mean screening of up to three of them. A shift's initial-state part is that of the core's Kohn–Sham level in the ground state, and its final-state part is the rest, which comes from how the hole is screened. Each binding energy is calculated as a difference from the same line in a gas, and put on an absolute scale by the measured Al 2p at 79.33 eV in Al(C₅H₇O₂)₃ (as given in Schaaf, Lawrence Berkeley Laboratory preprint LBL-4176, 1975, on an old scale that is probably about 0.2 eV low) and O 1s at 539.9 eV in H₂O (as given in Huang, J. Chem. Theory Comput., 20, 7990, 2024). A shift uses no measured value. The valence edge of Ge is its bulk's, at the layer's middle in the clean stack, in each functional's own bands, and a crystal's includes spin–orbit coupling. Its distance from this cell's last filled level is our DFT code's, with r²SCAN's for PBEsol. A measurement from the Fermi level is higher by that level's height over the edge. An IAO charge is an atom's charge in our DFT code's intrinsic atomic orbitals, in HSE06, without the hole. Atoms keep their numbers in the clean stack. A depth counts from the plane that divides two layers, which an interface's own atoms can lie on either side of. Interface 1 is the upper (001) face of Ge under Al₂O₃. Interface 2 is the lower (001) face of Ge under Al₂O₃. Added atoms follow the last. A change is an atom's binding energy with the defect, less its own in the clean stack. Places in Å count from the defect's centre, with z across the layers. A size check is what a cell of twice the area, relaxed again, would add to a line's initial-state part, going by the potential at that atom in our DFT code's HSE06. The values don't include it.", "mean_lines_of_the_clean_stack": [{"line": "Al 2p", "layer": "amorphous Al₂O₃", "inner_atoms": 34, "of_which_a_hole_counts_in_the_mean": 3, "shift_eV": "the zero", "Al 2p binding energy from the valence edge of Ge, eV": {"HSE06": 74.2, "r²SCAN": 74.43, "PBEsol": 74.59}, "standard_deviation_of_their_initial_state_shifts_in_PBEsol_eV": 0.36, "slope_of_the_layer's_initial_state_shifts_along_z_in_PBEsol_eV_per_nm": 0.0, "part of the line that is screening by the other layers, in the continuum model, eV": -0.17}, {"line": "O 1s", "layer": "amorphous Al₂O₃", "inner_atoms": 52, "of_which_a_hole_counts_in_the_mean": 3, "shift_eV": "the zero", "O 1s binding energy from the valence edge of Ge, eV": {"HSE06": 530.68, "r²SCAN": 530.97, "PBEsol": 531.19}, "standard_deviation_of_their_initial_state_shifts_in_PBEsol_eV": 0.46, "slope_of_the_layer's_initial_state_shifts_along_z_in_PBEsol_eV_per_nm": 0.0, "part of the line that is screening by the other layers, in the continuum model, eV": -0.18}], "the_same_atoms_in_the_clean_stack": [{"atom": "Al241", "place": "5.2 Å into the amorphous Al₂O₃ from interface 1", "bonds_angstrom": {"O146": 1.777, "O205": 1.842, "O217": 1.878, "O214": 1.889, "O187": 2.058}, "iao_charge": 1.34, "Al 2p shift, eV": {"HSE06": 0.3, "r²SCAN": 0.29, "PBEsol": 0.27}, "parts_of_PBEsol's_shift_eV": {"initial_state": 0.3, "final_state": -0.03}}, {"atom": "O236", "place": "3.1 Å into the amorphous Al₂O₃ from interface 1", "bonds_angstrom": {"Al175": 1.738, "Al209": 1.768, "Al222": 1.847}, "bond_angles_degrees": [100, 117, 138], "iao_charge": -0.92, "O 1s shift, eV": {"HSE06": -1.05, "r²SCAN": -1.06, "PBEsol": -0.97}, "parts_of_PBEsol's_shift_eV": {"initial_state": -1.04, "final_state": 0.07}}, {"atom": "Al222", "place": "4.4 Å into the amorphous Al₂O₃ from interface 1", "bonds_angstrom": {"O207": 1.777, "O202": 1.789, "O187": 1.799, "O236": 1.847, "O203": 2.041}, "iao_charge": 1.32, "Al 2p shift, eV": {"HSE06": -0.65, "r²SCAN": -0.64, "PBEsol": -0.6}, "parts_of_PBEsol's_shift_eV": {"initial_state": -0.53, "final_state": -0.07}}], "with_the_defect": [{"charge": "+2", "net_spin_moment_mu_B": 0, "Fermi levels at which our DFT code's HSE06 has it lowest of the charges that stayed at the defect, in eV over the valence edge of Ge where that layer comes nearest, in a gap of 0.67 eV": [0.0, 0.67], "place": "3.5 Å into the amorphous Al₂O₃ from interface 1", "new_bonds_angstrom": {"O112–Al183": 2.13, "O121–Al185": 1.92, "Al144–O210": 1.83, "Al175–O227": 1.71, "O178–Al241": 1.82, "O220–Al229": 2.08, "O236–Al237": 1.86}, "broken_bonds_angstrom": {"O97–Al237": 3.39, "O121–Al218": 3.27, "Al144–O227": 3.04, "Al161–O198": 3.04, "Al175–O178": 3.34, "Al199–O223": 3.19, "O214–Al241": 3.03}, "atoms_with_a_hole": [{"atom": "Al241", "which": "1.9 Å from the defect's centre", "place": "5.4 Å into the amorphous Al₂O₃ from interface 1", "bonds_angstrom": {"O205": 1.756, "O217": 1.809, "O178": 1.824, "O187": 1.906}, "iao_charge": 1.4}, {"atom": "O236", "which": "2.5 Å from the defect's centre", "place": "2.9 Å into the amorphous Al₂O₃ from interface 1", "bonds_angstrom": {"Al175": 1.789, "Al237": 1.863, "Al209": 1.958, "Al222": 2.081}, "iao_charge": -0.9, "O 1s shift, eV": {"HSE06": 1.39, "r²SCAN": 1.34, "PBEsol": 1.28}, "parts_of_PBEsol's_shift_eV": {"initial_state": 1.42, "final_state": -0.14}, "change_eV": {"HSE06": 2.43, "r²SCAN": 2.39, "PBEsol": 2.24}, "parts_of_PBEsol's_change_eV": {"initial_state": 2.46, "final_state": -0.22}}, {"atom": "Al222", "which": "3.6 Å from the defect's centre", "place": "4.5 Å into the amorphous Al₂O₃ from interface 1", "bonds_angstrom": {"O207": 1.765, "O202": 1.801, "O187": 1.814, "O203": 2.026, "O236": 2.081}, "iao_charge": 1.34, "Al 2p shift, eV": {"HSE06": 1.14, "r²SCAN": 1.1, "PBEsol": 1.02}, "parts_of_PBEsol's_shift_eV": {"initial_state": 1.09, "final_state": -0.07}, "change_eV": {"HSE06": 1.79, "r²SCAN": 1.74, "PBEsol": 1.63}, "parts_of_PBEsol's_change_eV": {"initial_state": 1.62, "final_state": 0.01}}], "near_atoms_angstrom": {"O223": [-1.32, 0.58, -1.17], "Al241": [-0.08, 0.37, 1.87], "Al237": [0.2, 1.26, -1.53], "O178": [-1.03, 1.76, 1.17], "O236": [1.74, 1.65, -0.56], "O187": [1.81, 0.59, 1.86], "O217": [-1.41, -0.83, 2.14], "Al161": [-2.31, 1.55, -0.13], "O101": [1.28, 0.61, -2.77], "O214": [1.21, -2.37, 1.8], "O198": [-0.04, 3.02, -1.52], "Al235": [-2.01, -2.39, 1.5], "Al222": [3.15, 1.39, 0.94], "O205": [0.08, 0.49, 3.62], "Al175": [1.36, 3.39, -0.49], "O186": [-1.0, -3.54, 0.56], "Al209": [2.97, 1.09, -1.98]}, "PBEsol's initial-state changes of the near atoms' lines, with no hole, eV": {"O223 1s": 0.06, "Al241 2p": 1.24, "Al237 2p": -0.05, "O178 1s": 1.63, "O236 1s": 2.46, "O187 1s": 1.36, "O217 1s": 0.98, "Al161 2p": 0.87, "O101 1s": 0.88, "O214 1s": -1.37, "O198 1s": 0.65, "Al235 2p": 0.62, "Al222 2p": 1.62, "O205 1s": 0.75, "Al175 2p": 0.86, "O186 1s": -0.04, "Al209 2p": 0.79}}, {"charge": "0", "net_spin_moment_mu_B": 0, "Fermi levels at which our DFT code's HSE06 has it lowest of the charges that stayed at the defect, in eV over the valence edge of Ge where that layer comes nearest, in a gap of 0.67 eV": "none", "place": "3.5 Å into the amorphous Al₂O₃ from interface 1", "broken_bonds_angstrom": {"O198–Al237": 2.8}, "atoms_with_a_hole": [{"atom": "Al241", "which": "1.7 Å from the defect's centre", "place": "5.1 Å into the amorphous Al₂O₃ from interface 1", "bonds_angstrom": {"O205": 1.872, "O217": 1.897, "O214": 1.907, "O187": 2.081}, "iao_charge": 1.03, "Al 2p shift, eV": {"HSE06": -0.2, "r²SCAN": -0.28, "PBEsol": -0.2}, "parts_of_PBEsol's_shift_eV": {"initial_state": 0.62, "final_state": -0.82}, "change_eV": {"HSE06": -0.5, "r²SCAN": -0.57, "PBEsol": -0.47}, "parts_of_PBEsol's_change_eV": {"initial_state": 0.33, "final_state": -0.8}, "size_check_eV": -0.02}, {"atom": "O236", "which": "2.5 Å from the defect's centre", "place": "3.1 Å into the amorphous Al₂O₃ from interface 1", "bonds_angstrom": {"Al175": 1.7, "Al209": 1.797, "Al222": 1.869}, "bond_angles_degrees": [98, 125, 136], "iao_charge": -0.91, "O 1s shift, eV": {"HSE06": -0.65, "r²SCAN": -0.66, "PBEsol": -0.58}, "parts_of_PBEsol's_shift_eV": {"initial_state": -0.47, "final_state": -0.11}, "change_eV": {"HSE06": 0.4, "r²SCAN": 0.4, "PBEsol": 0.38}, "parts_of_PBEsol's_change_eV": {"initial_state": 0.57, "final_state": -0.19}, "size_check_eV": 0.05}, {"atom": "Al222", "which": "3.6 Å from the defect's centre", "place": "4.4 Å into the amorphous Al₂O₃ from interface 1", "bonds_angstrom": {"O207": 1.771, "O187": 1.791, "O202": 1.791, "O236": 1.869, "O203": 2.071}, "iao_charge": 1.33, "Al 2p shift, eV": {"HSE06": -0.51, "r²SCAN": -0.5, "PBEsol": -0.47}, "parts_of_PBEsol's_shift_eV": {"initial_state": -0.36, "final_state": -0.11}, "change_eV": {"HSE06": 0.14, "r²SCAN": 0.14, "PBEsol": 0.13}, "parts_of_PBEsol's_change_eV": {"initial_state": 0.17, "final_state": -0.04}, "size_check_eV": 0.02}], "near_atoms_angstrom": {"Al237": [-0.45, -0.42, -1.36], "Al241": [0.24, -0.61, 1.56], "Al175": [0.26, 2.27, -0.07], "O236": [1.81, 1.66, -0.37], "O178": [-1.24, 1.92, 0.97], "O223": [-2.25, -0.01, -1.21], "O101": [1.09, 0.37, -2.46], "O217": [-1.53, -1.07, 2.08], "O187": [2.12, 0.23, 1.82], "O198": [-0.8, 2.35, -1.45], "Al161": [-2.48, 1.61, -0.32], "O214": [0.96, -2.36, 1.82], "O205": [0.11, 0.24, 3.22], "O97": [-0.63, -1.32, -3.11], "Al209": [2.76, 1.15, -1.82], "Al222": [3.14, 1.4, 0.92], "Al235": [-2.2, -2.54, 1.43]}, "PBEsol's initial-state changes of the near atoms' lines, with no hole, eV": {"Al237 2p": 0.0, "Al241 2p": 0.33, "Al175 2p": -0.14, "O236 1s": 0.57, "O178 1s": 0.38, "O223 1s": 0.16, "O101 1s": 0.09, "O217 1s": 0.05, "O187 1s": 0.05, "O198 1s": -0.61, "Al161 2p": 0.24, "O214 1s": -0.13, "O205 1s": -0.07, "O97 1s": -0.02, "Al209 2p": 0.16, "Al222 2p": 0.17, "Al235 2p": -0.04}}], "agreement_of_the_functionals_on_the_changes": {"margin": 0.1, "all methods": {"on_each_atom's_sign": {"agree": 5, "disagree": 0}, "on_each_pair's_order": {"agree": 10, "disagree": 0}}, "r²SCAN against HSE06": {"on_each_atom's_sign": {"agree": 5, "disagree": 0}, "on_each_pair's_order": {"agree": 10, "disagree": 0}, "mean_difference": -0.032, "mean_absolute_difference_as_percent_of_the_mean_size": 3.0, "mean_absolute_difference_in_changes_between_atoms_as_percent_of_their_mean_size": 2.5}, "PBEsol against HSE06": {"on_each_atom's_sign": {"agree": 5, "disagree": 0}, "on_each_pair's_order": {"agree": 10, "disagree": 0}, "mean_difference": -0.07, "mean_absolute_difference_as_percent_of_the_mean_size": 7.8, "mean_absolute_difference_in_changes_between_atoms_as_percent_of_their_mean_size": 7.9}}, "median minutes for one hole on 32 CPUs, with each functional starting from the last one's orbitals": {"PBEsol": 7.3, "r²SCAN": 9.7, "HSE06": 62.6}, "run_times": ["single points of the ground state in VASP, in PBEsol, then r²SCAN, then HSE06, 3 runs (241 to 242 atoms): 6,049 to 7,960 s each on 32 vCPUs (AMD EPYC, Intel Xeon).", "single points with a core hole in VASP, in PBEsol, then r²SCAN, then HSE06, 15 runs (241 to 242 atoms): 3,131 to 10,743 s each on 32 vCPUs (AMD EPYC, Intel Xeon)."]}